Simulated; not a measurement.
{"material": "amorphous SiO₂/largely crystalline HfO₂ with an oxide layer of 50% Sn and 50% Zr", "family": "dipole layers between amorphous silica and largely crystalline hafnia", "design": {"dopant": "Zr", "codopant": "Sn", "share": 50}, "added_cations_1e14_per_cm2": {"Sn": 3.63, "Zr": 3.63}, "method": "Learned potentials made this structure. NEP89 quenched the two films, and PET-MAD relaxed them, and then, with every mass set to 25 u, melted the middle of the stack at 5000 K, held it at 3200 K for 4.5 ps, cooled it to 1400 K in 9 ps and then to 100 K, and relaxed it. r²SCAN at 500 eV (PAW, Γ point, dipole correction) then relaxed it for up to 12 steps, towards 0.12 eV/Å. Atoms tagged 0 stayed where the potentials put them, and those tagged 2 moved as one body. The undoped stacks' and crystalline oxides' values were calculated beforehand in the DFT code, with the same PAW files. A threshold shift is the vacuum step of a blank, which is the same stack with a layer of HfO₂, less this stack's.", "check_against_measurements": "This method missed its check: for six elements, differences between mean shifts were 0.32 V off, where 0.25 was allowed and predicting no change gives 0.44. That supports a large change's direction, and not its size. The other quantities are unchecked. No measured shift was compared for Sn. No measured shift was compared for Zr.", "limits": "There is no silicon channel, gate metal or fixed charge, and the layer was put at the interface by hand. The potentials have no explicit long-range electrostatics. PET-MAD's energies favour large dipoles more than r²SCAN's do, so it probably exaggerates differences between layers. The slab's free faces can set its gap. The melt's height is fixed by an assumed volume for each oxide, which the added thickness mostly repeats.", "note": "This is one small glass. Its step scatters from glass to glass by 0.6 to 1.2 V, depending on the layer, so only the mean of many is a prediction. A state's shares are as the DFT code divides it among the atoms, and another division would give other shares.", "zero_of_the_shifts": "The blank only adds HfO₂ to HfO₂, which should shift nothing, yet its vacuum step lies 0.26 ± 0.05 V from that of the stack with no layer, for an unknown cause. So the zero of these shifts is unsure by about that much, and those from the blank were mostly more negative than the measured ones. This layer's mean shift is negative from the blank and positive from the stack with no layer, so the calculation doesn't show which way it moves a threshold.", "threshold_shift_of_all_cells_V": {"mean": -0.092, "standard_error": 0.066, "cells": 121, "mean_from_the_stack_with_no_layer": 0.193}, "r2SCAN": {"vacuum_step_hafnia_less_silica_eV": -1.453, "slab_gap_eV": 3.171, "highest_filled_state_shares": {"O": 0.96, "Si": 0.0, "Hf": 0.04, "Sn": 0.0, "Zr": 0.0}, "lowest_empty_state_shares": {"O": 0.56, "Si": 0.03, "Hf": 0.0, "Sn": 0.36, "Zr": 0.04}, "threshold_shift_V": -0.223, "largest_force_left_eV_per_angstrom": 0.098, "dopants": {"Sn": {"effective_coordination_number": 4.62, "oxygen_bond_angstrom": 2.014, "share_of_its_oxygens_on_Si": 0.29, "share_of_its_oxygens_on_Hf": 0.41}, "Zr": {"effective_coordination_number": 4.64, "oxygen_bond_angstrom": 2.035, "share_of_its_oxygens_on_Si": 0.35, "share_of_its_oxygens_on_Hf": 0.35}}, "Si_O_Si_bridges": 42, "oxygens_on_one_Si": 12, "O_O_bonds": 0}, "structure_from_the_learned_potentials": {"cell_angstrom": [10.5, 10.5, 29.0], "elements": "O O O O Si O O Si Si Si O O Si O O O O Si Si O O O O O Si Si O Si O O O O O Si Si Si O Si Si Si Si O O O O O O Si O O O O O O O O O O Si Si Si O O Si O O Si O O O Si O O O Hf O O Hf O O O Hf O O Hf O Hf Hf O O O O Hf Hf Hf O O O Hf Hf O O O O O O O Hf Hf Hf Hf O O Hf Hf O O O O Hf O O Hf Hf O Hf O Hf O O O Hf O O O O O O Hf O O O O O Sn O Sn O Zr Zr O O O O O O Sn O Zr O O O Zr O O Sn O O", "tags": "010010111110011101101110100110101000000001110010011010100001000001101110212112121222212221121112211222222211111112221111121121121212121222221211111111111111111111111111", "positions_angstrom": [[6.782, 2.084, 7.324], [9.648, 8.399, 10.624], [2.41, 1.189, 8.121], [6.141, 0.869, 5.085], [2.003, 4.779, 11.755], [6.708, 7.78, 6.353], [5.149, 7.617, 11.857], [10.163, 1.946, 10.857], [10.255, 4.916, 9.638], [6.426, 8.584, 11.62], [2.486, 3.212, 11.69], [4.824, 8.987, 5.206], [7.979, 6.825, 6.771], [5.017, 2.224, 11.858], [4.844, 5.973, 9.809], [1.14, 5.246, 10.446], [10.348, 5.186, 8.006], [2.226, 0.508, 9.558], [8.605, 7.454, 9.738], [9.706, 1.882, 7.727], [9.913, 3.416, 10.18], [7.765, 9.163, 15.442], [5.254, 9.073, 14.665], [5.014, 4.557, 7.521], [6.238, 1.255, 11.249], [10.426, 5.354, 6.391], [1.465, 5.712, 5.939], [0.525, 3.994, 16.327], [2.08, 9.426, 9.21], [2.702, 5.34, 8.217], [9.041, 5.921, 10.104], [10.083, 3.88, 5.834], [10.201, 1.883, 12.459], [9.359, 0.531, 8.561], [7.016, 2.098, 5.711], [4.957, 0.007, 5.813], [5.346, 5.989, 5.263], [6.513, 0.741, 8.181], [1.21, 9.049, 7.845], [5.143, 7.518, 5.873], [9.977, 2.309, 6.18], [7.166, 7.951, 10.32], [1.006, 1.235, 10.285], [1.171, 4.919, 13.116], [9.336, 6.486, 5.896], [7.905, 10.429, 8.2], [3.466, 0.96, 10.465], [2.366, 6.455, 7.09], [0.948, 1.643, 5.846], [6.084, 10.16, 11.572], [6.134, 1.289, 9.639], [7.331, 5.355, 6.96], [8.612, 4.849, 13.34], [8.602, 1.874, 5.371], [3.997, 3.5, 9.66], [1.222, 7.476, 7.635], [6.362, 3.542, 5.311], [3.753, 7.246, 6.736], [2.174, 0.802, 6.525], [4.852, 6.057, 11.452], [5.979, 4.816, 6.241], [10.334, 9.829, 8.12], [5.356, 10.391, 7.41], [4.13, 4.898, 8.838], [1.809, 9.721, 6.497], [3.335, 5.707, 11.91], [3.716, 2.507, 10.911], [3.577, 0.885, 5.705], [9.12, 0.925, 10.117], [5.895, 5.023, 12.128], [6.717, 8.406, 14.502], [8.545, 7.534, 8.091], [7.583, 5.543, 22.089], [1.325, 5.315, 15.858], [2.331, 6.662, 22.386], [9.852, 7.241, 14.278], [0.657, 2.686, 15.412], [9.333, 1.41, 22.387], [6.765, 4.227, 15.188], [7.581, 8.069, 21.897], [9.416, 4.176, 19.609], [4.081, 4.078, 23.486], [4.073, 2.822, 21.903], [5.831, 8.035, 23.849], [2.331, 1.413, 22.387], [7.895, 1.832, 18.243], [5.833, 6.661, 22.381], [4.08, 9.328, 23.484], [2.334, 5.228, 23.915], [9.535, 0.447, 16.332], [7.278, 4.353, 18.019], [0.578, 8.068, 21.9], [7.534, 8.398, 19.817], [5.907, 0.461, 18.382], [4.067, 2.993, 19.806], [5.834, 5.227, 23.909], [0.579, 2.819, 21.904], [5.671, 6.906, 20.276], [7.404, 2.73, 16.377], [5.832, 1.411, 22.386], [9.332, 2.783, 23.857], [2.329, 8.035, 23.855], [5.831, 10.475, 23.912], [2.332, 10.477, 23.913], [4.081, 0.296, 22.093], [7.581, 2.819, 21.901], [2.459, 10.331, 16.376], [9.07, 5.797, 18.329], [7.638, 3.102, 19.807], [0.63, 2.919, 19.768], [4.109, 8.295, 19.712], [6.01, 1.426, 16.592], [9.369, 9.45, 20.086], [0.581, 9.324, 23.484], [7.582, 9.323, 23.482], [9.332, 10.474, 23.914], [4.03, 1.528, 18.385], [10.45, 9.076, 17.865], [4.096, 4.356, 18.253], [9.355, 0.311, 18.52], [9.246, 6.913, 20.162], [7.582, 0.294, 22.095], [2.371, 5.554, 18.582], [5.711, 5.589, 18.697], [9.331, 8.032, 23.852], [0.486, 8.14, 19.683], [2.362, 6.934, 20.209], [7.583, 4.077, 23.482], [5.848, 4.21, 20.146], [9.33, 5.226, 23.911], [4.028, 6.876, 18.193], [0.582, 4.076, 23.488], [2.341, 1.684, 20.26], [5.83, 2.786, 23.854], [2.272, 9.353, 19.46], [0.582, 0.292, 22.094], [0.584, 5.541, 22.095], [2.33, 2.786, 23.859], [9.334, 6.66, 22.382], [4.073, 8.071, 21.899], [9.355, 1.694, 20.264], [4.081, 5.545, 22.094], [5.933, 1.696, 20.104], [2.29, 4.215, 20.072], [10.067, 8.406, 12.557], [7.408, 8.474, 12.951], [1.392, 6.512, 14.232], [10.13, 9.847, 13.968], [9.977, 1.415, 14.416], [3.792, 8.931, 16.021], [1.411, 7.795, 12.674], [7.339, 6.891, 18.444], [0.549, 6.494, 18.434], [9.104, 6.915, 16.581], [9.382, 4.334, 16.463], [1.095, 3.888, 17.875], [8.334, 5.77, 15.081], [7.44, 2.076, 11.936], [9.621, 8.922, 15.916], [4.543, 9.434, 17.875], [0.627, 1.362, 18.4], [6.672, 6.848, 14.891], [7.073, 3.707, 13.117], [2.597, 7.57, 15.374], [5.774, 9.46, 20.044], [2.384, 0.452, 18.267], [8.182, 2.189, 14.591], [7.581, 9.75, 18.255]]}, "structure_after_r2SCAN": {"cell_angstrom": [10.5, 10.5, 29.0], "elements": "O O O O Si O O Si Si Si O O Si O O O O Si Si O O O O O Si Si O Si O O O O O Si Si Si O Si Si Si Si O O O O O O Si O O O O O O O O O O Si Si Si O O Si O O Si O O O Si O O O Hf O O Hf O O O Hf O O Hf O Hf Hf O O O O Hf Hf Hf O O O Hf Hf O O O O O O O Hf Hf Hf Hf O O Hf Hf O O O O Hf O O Hf Hf O Hf O Hf O O O Hf O O O O O O Hf O O O O O Sn O Sn O Zr Zr O O O O O O Sn O Zr O O O Zr O O Sn O O", "tags": "010010111110011101101110100110101000000001110010011010100001000001101110212112121222212221121112211222222211111112221111121121121212121222221211111111111111111111111111", "positions_angstrom": [[6.782, 2.084, 7.324], [9.607, 8.442, 10.549], [2.41, 1.189, 8.121], [6.141, 0.869, 5.085], [1.973, 4.822, 11.749], [6.708, 7.78, 6.353], [5.059, 7.691, 11.759], [10.132, 1.977, 10.812], [10.222, 4.928, 9.624], [6.366, 8.607, 11.523], [2.488, 3.262, 11.726], [4.824, 8.987, 5.206], [7.979, 6.825, 6.771], [5.018, 2.25, 11.859], [4.808, 6.038, 9.742], [1.103, 5.24, 10.436], [10.348, 5.186, 8.006], [2.213, 0.526, 9.561], [8.574, 7.458, 9.715], [9.706, 1.882, 7.727], [9.854, 3.426, 10.12], [7.56, 9.275, 15.277], [5.074, 9.188, 14.387], [5.014, 4.557, 7.521], [6.211, 1.271, 11.198], [10.426, 5.354, 6.391], [1.465, 5.712, 5.939], [0.289, 4.122, 16.135], [2.07, 9.44, 9.22], [2.702, 5.34, 8.217], [9.02, 5.938, 10.104], [10.083, 3.88, 5.834], [10.15, 1.962, 12.406], [9.359, 0.531, 8.561], [7.016, 2.098, 5.711], [4.957, 0.007, 5.813], [5.346, 5.989, 5.263], [6.513, 0.741, 8.181], [1.21, 9.049, 7.845], [5.143, 7.518, 5.873], [9.977, 2.309, 6.18], [7.12, 7.952, 10.251], [0.994, 1.284, 10.261], [1.142, 5.004, 13.106], [9.336, 6.486, 5.896], [7.905, 10.429, 8.2], [3.433, 0.991, 10.496], [2.366, 6.455, 7.09], [0.948, 1.643, 5.846], [6.05, 10.186, 11.504], [6.067, 1.318, 9.6], [7.331, 5.355, 6.96], [8.507, 4.934, 13.176], [8.602, 1.874, 5.371], [3.996, 3.527, 9.69], [1.222, 7.476, 7.635], [6.362, 3.542, 5.311], [3.753, 7.246, 6.736], [2.174, 0.802, 6.525], [4.783, 6.132, 11.374], [5.979, 4.816, 6.241], [10.334, 9.829, 8.12], [5.356, 10.391, 7.41], [4.13, 4.898, 8.838], [1.809, 9.721, 6.497], [3.281, 5.777, 11.858], [3.695, 2.539, 10.935], [3.577, 0.885, 5.705], [9.119, 0.904, 10.116], [5.829, 5.087, 12.002], [6.527, 8.49, 14.349], [8.545, 7.534, 8.091], [7.237, 5.651, 21.82], [1.195, 5.438, 15.808], [1.985, 6.77, 22.116], [9.751, 7.305, 14.123], [0.461, 2.822, 15.234], [8.987, 1.518, 22.118], [6.527, 4.307, 14.92], [7.235, 8.177, 21.628], [9.064, 4.264, 19.356], [3.735, 4.186, 23.216], [3.727, 2.93, 21.633], [5.485, 8.142, 23.579], [1.985, 1.521, 22.118], [7.531, 1.893, 17.979], [5.487, 6.768, 22.111], [3.734, 9.435, 23.214], [1.988, 5.336, 23.646], [9.29, 0.526, 16.153], [6.949, 4.411, 17.734], [0.232, 8.176, 21.63], [7.185, 8.474, 19.552], [5.583, 0.544, 18.124], [3.728, 3.095, 19.538], [5.488, 5.334, 23.64], [0.233, 2.927, 21.635], [5.364, 7.017, 20.009], [7.042, 2.797, 16.141], [5.486, 1.519, 22.116], [8.986, 2.891, 23.588], [1.983, 8.143, 23.586], [5.485, 10.583, 23.643], [1.986, 10.585, 23.644], [3.735, 0.404, 21.824], [7.235, 2.927, 21.632], [2.128, 10.643, 16.096], [8.75, 5.889, 18.1], [7.289, 3.184, 19.544], [0.283, 3.037, 19.529], [3.767, 8.379, 19.437], [5.646, 1.492, 16.299], [9.032, 9.53, 19.84], [0.235, 9.432, 23.215], [7.236, 9.431, 23.213], [8.986, 10.581, 23.644], [3.71, 1.58, 18.164], [10.196, 9.185, 17.655], [3.773, 4.411, 17.974], [9.009, 0.394, 18.303], [8.903, 7.012, 19.901], [7.236, 0.402, 21.826], [2.052, 5.643, 18.296], [5.381, 5.676, 18.432], [8.985, 8.14, 23.582], [0.175, 8.222, 19.44], [2.023, 7.053, 19.945], [7.237, 4.185, 23.213], [5.514, 4.311, 19.883], [8.985, 5.334, 23.642], [3.716, 6.919, 17.994], [0.236, 4.183, 23.219], [1.996, 1.783, 19.984], [5.484, 2.894, 23.584], [1.965, 9.467, 19.181], [0.236, 0.4, 21.825], [0.238, 5.649, 21.826], [1.984, 2.894, 23.59], [8.988, 6.768, 22.113], [3.727, 8.179, 21.63], [8.99, 1.794, 20.003], [3.735, 5.653, 21.825], [5.611, 1.792, 19.839], [1.974, 4.324, 19.816], [10.039, 8.497, 12.452], [7.325, 8.474, 12.85], [1.295, 6.634, 14.167], [10.013, 9.925, 13.841], [9.796, 1.488, 14.328], [3.519, 9.296, 15.666], [1.378, 7.898, 12.6], [7.012, 6.96, 18.18], [0.218, 6.57, 18.216], [8.829, 7.031, 16.374], [9.159, 4.493, 16.226], [0.781, 3.952, 17.685], [8.115, 5.867, 14.866], [7.441, 2.093, 11.807], [9.417, 8.979, 15.734], [4.235, 9.494, 17.526], [0.262, 1.473, 18.18], [6.446, 6.935, 14.758], [6.993, 3.74, 12.93], [2.34, 7.804, 15.348], [5.41, 9.566, 19.744], [2.014, 0.59, 18.025], [7.981, 2.268, 14.44], [7.253, 9.825, 18.009]]}, "run_times": ["melt and quench of 2 cells with the learned potential PET-MAD, 64 runs (168 atoms): 2,034 to 7,077 s each on 4 vCPUs (AMD EPYC, Intel Xeon).", "r²SCAN relaxation, 127 runs (168 atoms): 129 to 1,223 s each on 16 vCPUs (AMD EPYC, Intel Xeon).", "HSE06 single point, 4 runs (168 atoms): 592 to 696 s each on 16 vCPUs (AMD EPYC, Intel Xeon)."]}